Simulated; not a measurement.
{"formula": "Pd3Ag4Bi", "space_group": "I4/mmm", "property": "relaxed structure and formation energy", "method": {"name": "r²SCAN", "program": "our DFT code", "known_error": "On alloys and other crystals with few anions or none in our tests, it missed measured formation enthalpies by 0.05 eV per atom and volumes by 1.5% on average. Its competing phases and elements may have used any of our builds. Put on one zero, their energies agreed within 0.13 meV per atom in nine of ten, but about one magnetic run in fifty ended in another state."}, "notes": ["A learned potential took the relaxation's first steps, and DFT finished it. No distortion of lower symmetry was looked for, except any that an order of spins or orbitals brings, so the crystal may be unstable against one.", "The values with spin–orbit coupling rest on a further run, with no atom moved. All the others leave it out. In our tests on six compounds, our DFT code and VASP differed by 0.01 eV per atom on average in the coupling's effect on the formation energy.", "The hull is built from a list of measured and predicted phases of these elements, in the same method. Most of those were relaxed by a learned potential and then loosely by DFT, which in a few left the potential's cell as it was.", "In our tests the cohesive energies of 22 transition metals missed by 0.4 eV per atom on average, and a compound carries its elements' errors in proportion.", "Without spin–orbit coupling, which lowers free atoms of Tl, Pb, Bi and Po, the cohesive energy is too high.", "The states at the Fermi level are averaged over about 0.1 eV.", "A label such as Pd1 counts that element's sites, in the structure's order.", "The formation energy is relative to fcc Pd (ferromagnetic in r²SCAN, unlike the real metal; the moments lower that metal by about 10 meV per Pd atom), fcc Ag and rhombohedral Bi.", "Our list of phases has no other structure of this formula, so none was compared."], "structure": {"cell": {"a": 4.084, "c": 16.879}, "sites": [["Pd", "2a", 0, 0, 0], ["Pd", "4e", 0, 0, 0.2499], ["Ag", "8g", 0, 0.5, 0.1355], ["Bi", "2b", 0, 0, 0.5]], "relaxed_in": "r²SCAN", "before_relaxation": {"source": "a calculated one from the Alexandria database", "space_group": "I4/mmm", "cell": {"a": 4.118, "c": 17.116}, "sites": [["Pd", "2a", 0, 0, 0], ["Pd", "4e", 0, 0, 0.2499], ["Ag", "8g", 0, 0.5, 0.135], ["Bi", "2b", 0, 0, 0.5]]}}, "values": {"formation_energy_eV_per_atom": -0.05, "energy_above_hull_meV_per_atom": 91, "cohesive_energy_eV_per_atom": 3.31, "band_gap_eV": 0.0, "states_at_fermi_level_per_eV_per_atom": 0.35, "unenhanced_sommerfeld_coefficient_mJ_per_K2_per_mol_of_atoms": 0.82, "density_g_per_cm3": 11.32, "volume_Å3_per_atom": 17.59, "magnetic_order": "none", "formation_energy_with_spin_orbit_eV_per_atom": -0.033, "band_gap_with_spin_orbit_eV": 0.0, "states_at_fermi_level_with_spin_orbit_per_eV_per_atom": 0.37, "dimensions_of_bonding": 3, "is_polar": false, "nearest_neighbours_Å": {"Pd–Ag": 2.81, "Pd–Bi": 2.89}, "neighbours": {"Pd1": "4 Bi at 2.89 Å and 8 Ag at 3.07 Å [cuboctahedron]", "Pd2": "8 Ag at 2.81 Å and 4 Pd at 2.89 Å [cuboctahedron]", "Ag": "6 Pd (4 at 2.81 and 2 at 3.07 Å), 4 Ag at 2.89 Å and 2 Bi at 3.07 Å [cuboctahedron]", "Bi": "4 Pd at 2.89 Å and 8 Ag at 3.07 Å [cuboctahedron]"}, "lowest_mixture_of_other_formulas": [{"formula": "PdAg3", "space_group": "P4/mmm", "share_of_atoms": 0.667, "formation_energy_eV_per_atom": -0.075, "structure_is_by_analogy": true}, {"formula": "Pd5Bi2", "space_group": "C2/m", "share_of_atoms": 0.194, "formation_energy_eV_per_atom": -0.256, "structure_is_from": "the Materials Project"}, {"formula": "PdBi", "space_group": "P6_3/mmc", "share_of_atoms": 0.139, "formation_energy_eV_per_atom": -0.298, "structure_is_from": "the Materials Project"}], "energy_above_that_mixture_meV_per_atom": 91}, "notes_on_the_results": {"notes": ["No lower state came from starting with parallel spins."]}, "run_times": {"relaxation_and_ground_state": ["The learned potential PET-MAD, first guess at the structure, which DFT may not use (8 atoms): 14 s on 4 vCPUs (Intel Xeon).", "Our DFT code, r²SCAN single point, 5 runs (8 atoms): from 8 s (243 k-points, light settings) to 15 s (576 k-points) on 4 vCPUs, summing to 57 s.", "Our DFT code, r²SCAN relaxation (8 atoms, 243 k-points, 5 steps): 14 s on 4 vCPUs (AMD EPYC).", "Our DFT code, r²SCAN single point with band energies (8 atoms, 400 k-points, bands at 157 k-points): 22 s on 4 vCPUs (AMD EPYC).", "Our DFT code, r²SCAN single point with density of states (8 atoms, 147 k-points, 1,176-point k-mesh for the density of states): 15 s on 4 vCPUs (AMD EPYC).", "Our DFT code, r²SCAN+SOC single point with density of states (8 atoms, 147 k-points, 1,176-point k-mesh for the density of states): 16 s on 16 vCPUs (AMD EPYC).", "Together these used 12 vCPU-minutes."]}}